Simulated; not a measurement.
{"formula": "Li2NiMn2TiO8", "space_group": "C2/m", "property": "relaxed structure and formation energy", "method": {"name": "r²SCAN+U (U = 2.4 eV on Ni, 1.7 eV on Mn and 1.4 eV on Ti)", "program": "dft", "known_error": "On oxides and halides with a U in our tests, it missed measured formation enthalpies by 0.03 eV per atom and volumes by 1% on average. Its competing phases and elements may have used any of our builds. Put on one zero, their energies agreed within 0.13 meV per atom in nine of ten, but about one magnetic run in fifty ended in another state."}, "notes": ["A learned potential took the relaxation's first steps, and DFT finished it. No distortion of lower symmetry was looked for, except any that an order of spins or orbitals brings, so the crystal may be unstable against one.", "The hull is built from a list of measured and predicted phases of these elements, in the same method. Most of those were relaxed by a learned potential and then loosely by DFT, which in a few left the potential's cell as it was.", "The energies of the metals with a U, and of O₂, F₂ and Cl₂, each have a shift that is fitted to measured formation enthalpies.", "A label such as O1 counts that element's sites, in the structure's order.", "The formation energy is relative to bcc Li, Ni's fitted energy, Mn's fitted energy, Ti's fitted energy and O₂'s fitted energy.", "Our list of phases has no other structure of this formula, so none was compared.", "The relaxed crystal is itself among the listed phases, one from the Materials Project.", "Its gap is called direct or indirect in the zone of the magnetic cell, which is twice as large as the crystal's primitive cell and folds its bands.", "In our tests on oxides, the gap in r²SCAN with a U missed measured ones by 0.5 eV on average, and was about as often too wide as too narrow.", "r²SCAN+U can choose the wrong magnetic order, or give one to a crystal that really has none."], "caution": "Some of these results are doubtful; see the notes after them.", "values": {"formation_energy_eV_per_atom": -2.224, "energy_above_hull_meV_per_atom": 30, "band_gap_eV": 1.51, "gap_is_direct": false, "least_direct_gap_eV": 1.53, "density_g_per_cm3": 4.24, "volume_Å3_per_atom": 10.01, "magnetic_order": "antiferromagnetic", "kind_of_order_is_decided_in_this_method": true, "net_moment_μB_per_formula_unit": 0.0, "dimensions_of_bonding": 3, "is_polar": false, "nearest_neighbours_Å": {"Mn–O": 1.9, "Li–O": 1.91, "Ti–O": 1.94, "Ni–O": 2.05}, "neighbours": {"Li": "4 O (2 at 1.91, 1 at 1.99 and 1 at 2.07 Å) [LiO₄ tetrahedron]", "Ni": "6 O at 2.05 Å [NiO₆ octahedron, angles 80 to 100°]", "Mn": "6 O (2 at 1.90, 2 at 1.91 and 2 at 1.94 Å) [MnO₆ octahedron, angles 83 to 97°]", "Ti": "6 O (4 at 1.94 and 2 at 2.01 Å) [TiO₆ octahedron, angles 82 to 98°]", "O1": "2 Mn at 1.94 Å, 1 Ti at 2.01 Å and 1 Li at 2.07 Å", "O2": "2 Mn at 1.91 Å, 1 Li at 1.99 Å and 1 Ni at 2.05 Å", "O3": "1 Mn at 1.90 Å, 1 Li at 1.91 Å, 1 Ti at 1.94 Å and 1 Ni at 2.05 Å"}, "shortest_distances_of_other_pairs_Å": {"Mn–Mn": 2.88, "Mn–Ti": 2.91, "Ni–Mn": 2.93, "Ni–Ti": 2.94, "Li–Ti": 3.36, "Li–Mn": 3.36, "Li–Ni": 3.38, "Li–Li": 3.46}, "lowest_mixture_of_other_formulas": [{"formula": "Li2NiMn3O8", "space_group": "P4_332", "share_of_atoms": 0.667, "formation_energy_eV_per_atom": -1.968, "structure_is_from": "the Materials Project"}, {"formula": "Li2TiO3", "space_group": "C2/c", "share_of_atoms": 0.143, "formation_energy_eV_per_atom": -2.877, "structure_is_from": "the Materials Project"}, {"formula": "NiTiO3", "space_group": "R-3", "share_of_atoms": 0.119, "formation_energy_eV_per_atom": -2.482, "structure_is_from": "the Materials Project"}, {"formula": "TiO2", "space_group": "I4_1/amd", "share_of_atoms": 0.071, "formation_energy_eV_per_atom": -3.301, "structure_is_from": "the Materials Project"}], "energy_above_that_mixture_meV_per_atom": 30}, "structure": {"cell": {"a": 10.097, "b": 5.753, "c": 5.873, "beta": 124.74}, "sites": [["Li", "4i", 0.3843, 0, 0.1415], ["Ni", "2a", 0, 0, 0], ["Mn", "4f", 0.25, 0.25, 0.5], ["Ti", "2c", 0, 0, 0.5], ["O", "4i", 0.2411, 0, 0.7135], ["O", "4i", 0.2457, 0, 0.2831], ["O", "8j", 0.0217, 0.2329, 0.2833]], "relaxed_in": "r²SCAN+U (U = 2.4 eV on Ni, 1.7 eV on Mn and 1.4 eV on Ti)", "before_relaxation": {"source": "a calculated one from the Materials Project", "space_group": "C2/m", "cell": {"a": 10.204, "b": 5.855, "c": 5.95, "beta": 124.56}, "sites": [["Li", "4i", 0.3842, 0, 0.1415], ["Ni", "2a", 0, 0, 0], ["Mn", "4f", 0.25, 0.25, 0.5], ["Ti", "2c", 0, 0, 0.5], ["O", "4i", 0.2408, 0, 0.7139], ["O", "4i", 0.2453, 0, 0.2823], ["O", "8j", 0.0206, 0.2309, 0.2832]]}}, "notes_on_the_results": {"notes": ["Through its 4 O, Li shares corners with 3 Ni, 6 Mn and 3 Ti. Through its 6 O, Ni shares edges with 4 Mn and 2 Ti, and corners with 6 Li. Through its 6 O, Mn shares edges with 2 Ni, 2 Mn and 2 Ti, and corners with 6 Li. Through its 6 O, Ti shares edges with 2 Ni and 4 Mn, and corners with 6 Li.", "The TiO₂ in the mixture lies 8 meV per atom below its usual form, which is in space group P4_2/mnm (COD 9001681).", "In rougher runs, whose k-points may differ, another magnetic order lies only 0.8 meV per Ni or Mn atom above the one that is given, and has a gap in r²SCAN+U that is about 0.4 eV narrower.", "Occupations of the d shells' natural orbitals, out of 1 for each spin, with U = 1.7 eV on Mn and 2.4 eV on Ni and 1.4 eV on Ti: Ni, majority 1.00 × 3, 0.99 × 2 and minority 0.99 × 3, 0.17, 0.16; Mn, majority 0.99 × 3, 0.50, 0.49 and minority 0.33, 0.32, 0.14, 0.12, 0.10; Ti, 0.32, 0.30, 0.18, 0.14 × 2 in both spins."]}, "run_times": {"relaxation_and_ground_state": ["r²SCAN+U single point, 10 runs: from 7 s (14 atoms, 4×4×4 k-mesh, light settings) to 24 s (28 atoms, 32 k-points, spin-polarised, light settings) on 4 vCPUs (Intel Xeon), summing to 2.6 min.", "r²SCAN+U single point, 6 runs (spin-polarised): from 8 s (28 atoms, 32 k-points, light settings) to 36 s (28 atoms, 160 k-points) on 16 vCPUs (Intel Xeon), summing to 1.8 min.", "r²SCAN+U relaxation, 3 runs (spin-polarised): from 8 s (14 atoms, 4×4×4 k-mesh, 6 steps) to 14 s (14 atoms, 5×5×5 k-mesh, 5 steps) on 16 vCPUs (Intel Xeon), summing to 34 s.", "r²SCAN+U single point with band energies, 3 runs (28 atoms, 160 k-points, spin-polarised): from 35 s (bands at 79 k-points) to 54 s (bands at 45 k-points) on 16 vCPUs (Intel Xeon), summing to 2.1 min.", "Together these used 82 vCPU-minutes."]}}